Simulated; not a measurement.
{"formula": "SrBiO2I", "space_group": "Cmcm", "property": "Seebeck coefficient against doping and temperature", "of": {"carriers": "electrons"}, "method": {"name": "Boltzmann equation at a constant relaxation time, on HSE06's bands with spin–orbit coupling, as our own script fitted them to its levels and r²SCAN's", "program": "The DFT code and BoltzTraP2 26.3.1", "known_error": "In our only tests with gaps over 1 eV in r²SCAN, on three oxides and TiCoSb, whose gaps reach 2.2 eV, it fell short of all 14 measured coefficients, typically by a third."}, "notes": ["BoltzTraP2 interpolated the bands from 364 k-points that symmetry leaves distinct, and misses further points near the edges by about 1 meV.", "Each mass is that of one parabolic band with as many electrons and the same conductivity or Seebeck coefficient.", "The values without an axis are for grains of all orientations side by side.", "While one sign of carrier conducts, the coefficient depends on how the relaxation time changes with energy, and not on its length. The second set of values has scattering in proportion to the density of states, which in doped crystals missed measurements by more, nearly always falling short, and sometimes had the wrong sign.", "The highest power factor is sought among the dopings of 10¹⁷ to 10²¹ per cm³ that give the coefficient the carriers' own sign, and leave the Fermi level within 0.5 eV of the gap.", "Doping only moves the Fermi level in the static crystal's bands, which is crude at 10²¹ per cm³. Phonon drag and polarons are left out, and whether the crystal can be so doped or so heated isn't calculated.", "The remaining notes are on the crystal's structure and ground state.", "With spin–orbit coupling a gap in r²SCAN is usually too narrow, so it needn't be nearer the real one than the gap without."], "structure": {"cell": {"a": 5.906, "b": 13.7, "c": 5.765}, "sites": [["Sr", "4c", 0, 0.093, 0.25], ["Bi", "4c", 0, 0.427, 0.25], ["O", "8e", 0.27, 0, 0], ["I", "4c", 0, 0.7558, 0.25]], "relaxed_in": "r²SCAN", "starting_structure": "a measured one from the Crystallography Open Database"}, "values": {"net_doping_per_cm3": [1e+18, 1e+19, 1e+20, 1e+21], "seebeck_coefficient_microvolt_per_K": {"300 K": [-579, -381, -185, -34], "600 K": [-642, -444, -246, -69], "900 K": [-681, -482, -285, -102]}, "seebeck_coefficient_with_scattering_by_density_of_states_microvolt_per_K": {"300 K": [-564, -366, -174, -16], "600 K": [-625, -426, -228, -38], "900 K": [-656, -457, -259, -65]}, "seebeck_coefficient_by_axis_microvolt_per_K": {"a": {"300 K": [-571, -373, -177, -21], "600 K": [-629, -431, -232, -40], "900 K": [-659, -460, -262, -65]}, "b": {"300 K": [-628, -430, -226, -40], "600 K": [-674, -476, -275, -73], "900 K": [-701, -502, -302, -102]}, "c": {"300 K": [-580, -382, -185, -38], "600 K": [-645, -446, -249, -78], "900 K": [-687, -489, -292, -113]}}, "conductivity_over_relaxation_time_1e18_per_ohm_m_s": {"300 K": [0.03, 0.3, 2.9, 25], "600 K": [0.028, 0.28, 2.8, 23], "900 K": [0.026, 0.26, 2.5, 22]}, "conductivity_over_relaxation_time_by_axis_1e18_per_ohm_m_s": {"a": {"300 K": [0.028, 0.27, 2.6, 18], "600 K": [0.024, 0.24, 2.3, 16], "900 K": [0.02, 0.2, 1.9, 14]}, "b": {"300 K": [0.004, 0.041, 0.46, 6.3], "600 K": [0.0052, 0.053, 0.54, 5.8], "900 K": [0.0054, 0.054, 0.55, 5.3]}, "c": {"300 K": [0.058, 0.58, 5.8, 49], "600 K": [0.055, 0.55, 5.4, 48], "900 K": [0.052, 0.52, 5.1, 46]}}, "fermi_level_above_the_conduction_band_bottom_eV": {"300 K": [-0.12, -0.06, 0.01, 0.2], "600 K": [-0.28, -0.16, -0.03, 0.19], "900 K": [-0.46, -0.28, -0.09, 0.17]}, "conductivity_mass_in_electron_masses": {"300 K": [0.94, 0.94, 0.96, 1.1], "600 K": [1.0, 1.0, 1.0, 1.2], "900 K": [1.1, 1.1, 1.1, 1.3]}, "seebeck_mass_in_electron_masses": {"300 K": [1.9, 1.9, 1.8, 1.1], "600 K": [1.6, 1.6, 1.5, 1.2], "900 K": [1.4, 1.4, 1.4, 1.2]}, "highest_power_factor_over_relaxation_time_1e10_W_per_m_K2_s": {"300 K": 10, "600 K": 19, "900 K": 28}, "doping_at_that_power_factor_per_cm3": {"300 K": 1e+20, "600 K": 2e+20, "900 K": 4e+20}, "seebeck_coefficient_at_that_power_factor_microvolt_per_K": {"300 K": -166, "600 K": -172, "900 K": -173}, "gap_of_these_bands_eV": 3.68}, "ground_state": {"method": "r²SCAN", "program": "dft", "energy_above_hull_meV_per_atom": 0, "magnetic_order": "none"}, "notes_on_the_results": {"notes": ["The bands are r²SCAN's, corrected by a fit to HSE06's own levels at 38 k-points. Near the edges the fit misses a point that is left out of it by about 4 meV, on average.", "The bands have a gap of 3.68 eV, against a gap of 3.14 eV in r²SCAN with spin–orbit coupling.", "Within 0.3 eV of their bottom, the conduction bands have minima at Γ (one valley).", "The remaining notes are on the crystal's structure and ground state.", "Without spin–orbit coupling, a wide gap in r²SCAN of an oxide of Bi is typically within about 10% of the measured edge of absorption."]}, "run_times": {"this_property": ["r²SCAN+SOC single point with band energies, 6 runs (10 atoms, 36 k-points): from 10 s (bands at 8 k-points) to 43 s (bands at 97 k-points) on 16 vCPUs (Intel Xeon), summing to 2.4 min.", "r²SCAN+SOC single point with band energies (10 atoms, 36 k-points, bands at 4 k-points): 24 s on 4 vCPUs (Intel Xeon).", "Gaussian-process model of a hybrid's correction to the bands, 3 runs: 2 s each on 4 vCPUs, summing to 6 s.", "HSE06+SOC single point with band energies, 2 runs (10 atoms, 3×3×3 k-mesh, light settings): 1.7 min (bands at 12 k-points) and 2.1 min (bands at 18 k-points) on 16 vCPUs (Intel Xeon).", "BoltzTraP2, band interpolation and Boltzmann transport (10 atoms, 8 bands, 364 irreducible k-points): 5 s on 4 vCPUs (Intel Xeon).", "BoltzTraP2, band interpolation and search for valleys (10 atoms, 8 bands, 364 irreducible k-points): 3 s on 4 vCPUs (Intel Xeon).", "Together these used 1.7 vCPU-hours."]}}